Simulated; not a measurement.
{"formula": "CuSnF6", "space_group": "C2/c", "property": "magnetic ground state among collinear orders", "method": {"name": "r²SCAN+U (U = 3 eV on Cu)", "program": "dft", "known_error": "It can choose the wrong order, or give one to a crystal that really has none, and on three antiferromagnets of divalent Cu in our tests, r²SCAN with a U made the strongest coupling 1.3 to 1.9 times the measured one. Its competing phases and elements may have used any of our builds. Put on one zero, their energies agreed within 0.13 meV per atom in nine of ten, but about one magnetic run in fifty ended in another state."}, "notes": ["The moments are spins alone, and a site's is that within a sphere whose radius is about 0.4 of its atom's shortest bond.", "A label such as F2 counts that element's sites, in the structure's order.", "The values with spin–orbit coupling rest on a further run, with no atom moved and the spins started along c. All the others leave it out.", "In our tests on five chlorides and bromides, the gap in r²SCAN with a U was up to 1.5 eV too narrow. We have tested no fluoride, whose gap may be several eV too narrow.", "With a U, an order of the d orbitals can distort a crystal far more than it really does."], "caution": "Some of these results are doubtful; see the notes after them.", "values": {"magnetic_order": "antiferromagnetic", "kind_of_order_is_decided_in_this_method": true, "net_moment_μB_per_formula_unit": 0.0, "site_moments_μB": {"Cu": [0.84, -0.84], "F2": [0.04, -0.04]}, "with_spin_orbit": {"sizes_of_spin_moments_μB": {"Cu": 0.83}}, "without_it_on_the_same_k_points": {"sizes_of_spin_moments_μB": {"Cu": 0.84}}, "list_of_orders": [{"order": "the ground state's order (spins opposed in none of the Cu–Cu pairs at 4.98 Å, all at 5.46 Å and all at 5.49 Å)", "energy_meV_per_magnetic_atom": -0.5}, {"order": "spins opposed in all of the Cu–Cu pairs at 4.98 Å, half at 5.46 Å and all at 5.49 Å", "energy_meV_per_magnetic_atom": -0.4}, {"order": "spins opposed in all of the Cu–Cu pairs at 4.98 Å, all at 5.46 Å and half at 5.49 Å", "energy_meV_per_magnetic_atom": -0.3}, {"order": "spins opposed in all of the Cu–Cu pairs at 4.98 Å, none at 5.46 Å and half at 5.49 Å", "energy_meV_per_magnetic_atom": -0.3}, {"order": "parallel spins", "energy_meV_per_magnetic_atom": 0}]}, "structure": {"cell": {"a": 4.976, "b": 8.679, "c": 9.46, "beta": 92.88}, "sites": [["Cu", "4e", 0, 0.339, 0.25], ["Sn", "4a", 0, 0, 0], ["F", "8f", 0.1496, 0.1644, 0.1223], ["F", "8f", 0.1882, 0.1573, 0.6254], ["F", "8f", 0.188, 0.4895, 0.119]], "relaxed_in": "r²SCAN+U (U = 3 eV on Cu)", "starting_structure": "a calculated one from the Alexandria database"}, "ground_state": {"method": "r²SCAN+U", "program": "dft", "energy_above_hull_meV_per_atom": 7}, "notes_on_the_results": {"notes": ["By their coarse meshes of k-points, the list's energies can be several meV off.", "The lowest orders that were compared lie within 1 meV per magnetic atom of each other, so in this method the crystal would order only below about 10 K, if at all, unless other pairs of spins couple more strongly.", "The crystal's relaxation began in space group P-31c with 16 atoms in the primitive cell, and didn't keep that symmetry.", "The crystal lies 7 meV per atom above another structure of this formula, one from the Materials Project in space group P-1.", "Spins are parallel out to 5.00 Å, and opposed in all of the Cu–Cu pairs at 5.46 Å and in all at 5.49 Å. The spins form alternating (001) layers, 4.7 Å apart.", "This is the lowest state found from 11 collinear starts. The list's distances and energies, per Cu, are from rougher runs with fewer k-points, on the structure relaxed from parallel spins. With the full k-points, and relaxed only where that promised a gain, this state lies 0.5 meV per Cu below parallel spins. Relaxing this order promised next to no gain, so its structure is the one to which the parallel start relaxed. The list leaves out further states, from −0.3 up.", "The electrons with a U may settle in several states, and this is the lowest that a search found in this cell. The orbitals with a U have less symmetry than the starting structure, and the atoms were free to follow. A run that starts from free atoms' orbitals, with high parallel spins, ends instead in a metal. That lies 73 meV per atom above the lowest state that a search of the orbitals finds, with both on a starting guess that a learned potential had relaxed and DFT hadn't."]}}